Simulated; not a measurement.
{"formula": "Ag2SiTe3", "space_group": "Cmc2_1", "property": "infrared spectrum", "method": {"name": "r²SCAN+rVV10, from the harmonic vibrations at Γ and the Born charges, with the response to a field in r²SCAN", "program": "dft", "known_error": "In our tests of r²SCAN on 200 measured infrared and Raman lines of 41 crystals, half of the frequencies were within 1.6% and nine in ten within 7%, soft ones worst, but no intensity was compared with a measurement."}, "notes": ["By symmetry, the optical modes are 8A2, seen in Raman spectra alone; and 9A1 + 7B1 + 9B2, seen in both Raman and infrared spectra.", "Only a few kinds of bond are examined in naming a mode's motion, so it may also stretch others.", "The lines are at their harmonic, transverse frequencies. Stability away from Γ wasn't calculated. Intensities are areas, averaged over directions and for a mole of the formula as it's written. A relative one has the largest as 100, and is null where symmetry forbids the line. Brackets give the direction of the field that is absorbed. Only the main shares of the kinetic energy are given.", "The values leave out spin–orbit coupling.", "The remaining notes are on the crystal's structure and ground state.", "r²SCAN+rVV10 puts Cu's and Ag's filled d levels too high, so such a compound's gap is typically 0.6 to 1.1 eV too narrow, and can close."], "caution": "Some of these results are doubtful; see the notes after them.", "values": {"infrared_active_lines": 25, "strongest_line_cm-1": 272, "its_intensity_km_per_mol": 311, "total_intensity_km_per_mol": 998, "highest_polar_longitudinal_frequency_cm-1": 378, "lines": [{"frequency_cm-1": 22, "symmetry": "A2", "relative_intensity": null, "raman_active": true, "kinetic_energy": "Ag 54%, Te 45%"}, {"frequency_cm-1": 26, "symmetry": "A1 (∥ c)", "relative_intensity": 0, "raman_active": true, "kinetic_energy": "Ag 51%, Te 47%"}, {"frequency_cm-1": 31, "symmetry": "A2", "relative_intensity": null, "raman_active": true, "kinetic_energy": "Ag 61%, Te 39%"}, {"frequency_cm-1": 33, "symmetry": "B1 (∥ a)", "relative_intensity": 0, "raman_active": true, "kinetic_energy": "Ag 60%, Te 40%"}, {"frequency_cm-1": 46, "symmetry": "B2 (∥ b)", "relative_intensity": 0, "raman_active": true, "kinetic_energy": "Ag 64%, Te 34%"}, {"frequency_cm-1": 47, "symmetry": "A1 (∥ c)", "relative_intensity": 0, "raman_active": true, "kinetic_energy": "Ag 66%, Te 31%"}, {"frequency_cm-1": 51, "symmetry": "B1 (∥ a)", "relative_intensity": 0, "raman_active": true, "kinetic_energy": "Ag 56%, Te 40%"}, {"frequency_cm-1": 60, "symmetry": "A2", "relative_intensity": null, "raman_active": true, "kinetic_energy": "Te 48%, Ag 45%"}, {"frequency_cm-1": 60, "symmetry": "B2 (∥ b)", "relative_intensity": 0, "raman_active": true, "kinetic_energy": "Ag 52%, Te 43%"}, {"frequency_cm-1": 80, "symmetry": "A1 (∥ c)", "relative_intensity": 0, "raman_active": true, "kinetic_energy": "Te 65%, Ag 24%"}, {"frequency_cm-1": 93, "symmetry": "B1 (∥ a)", "relative_intensity": 5, "raman_active": true, "kinetic_energy": "Ag 50%, Te 48%"}, {"frequency_cm-1": 99, "symmetry": "A2", "relative_intensity": null, "raman_active": true, "kinetic_energy": "Te 80%, Ag 18%"}, {"frequency_cm-1": 101, "symmetry": "B2 (∥ b)", "relative_intensity": 3, "raman_active": true, "kinetic_energy": "Ag 71%, Te 27%"}, {"frequency_cm-1": 111, "symmetry": "A2", "relative_intensity": null, "raman_active": true, "kinetic_energy": "Te 54%, Ag 45%"}, {"frequency_cm-1": 111, "symmetry": "B1 (∥ a)", "relative_intensity": 3, "raman_active": true, "kinetic_energy": "Te 73%, Ag 27%"}, {"frequency_cm-1": 112, "symmetry": "A1 (∥ c)", "relative_intensity": 0, "raman_active": true, "kinetic_energy": "Ag 55%, Te 41%"}, {"frequency_cm-1": 124, "symmetry": "B2 (∥ b)", "relative_intensity": 0, "raman_active": true, "kinetic_energy": "Te 78%, Ag 18%"}, {"frequency_cm-1": 133, "symmetry": "B2 (∥ b)", "relative_intensity": 3, "raman_active": true, "kinetic_energy": "Te 78%, Ag 21%"}, {"frequency_cm-1": 133, "symmetry": "A2", "relative_intensity": null, "raman_active": true, "kinetic_energy": "Te 62%, Ag 37%"}, {"frequency_cm-1": 135, "symmetry": "A1 (∥ c)", "relative_intensity": 8, "raman_active": true, "kinetic_energy": "Te 73%, Ag 26%"}, {"frequency_cm-1": 137, "symmetry": "B1 (∥ a)", "relative_intensity": 3, "raman_active": true, "kinetic_energy": "Te 66%, Ag 33%"}, {"frequency_cm-1": 142, "symmetry": "B2 (∥ b)", "relative_intensity": 4, "raman_active": true, "kinetic_energy": "Te 71%, Ag 29%"}, {"frequency_cm-1": 142, "symmetry": "A2", "relative_intensity": null, "raman_active": true, "kinetic_energy": "Te 61%, Ag 39%"}, {"frequency_cm-1": 144, "symmetry": "B1 (∥ a)", "relative_intensity": 0, "raman_active": true, "kinetic_energy": "Te 60%, Ag 40%"}, {"frequency_cm-1": 144, "symmetry": "A1 (∥ c)", "relative_intensity": 0, "raman_active": true, "kinetic_energy": "Te 69%, Ag 30%"}, {"frequency_cm-1": 146, "symmetry": "A1 (∥ c)", "relative_intensity": 4, "raman_active": true, "kinetic_energy": "Te 85%"}, {"frequency_cm-1": 154, "symmetry": "B2 (∥ b)", "relative_intensity": 0, "raman_active": true, "kinetic_energy": "Te 89%"}, {"frequency_cm-1": 272, "symmetry": "A1 (∥ c)", "relative_intensity": 100, "raman_active": true, "kinetic_energy": "Si 84%, Te 16%", "motion": "stretches Si–Te"}, {"frequency_cm-1": 292, "symmetry": "B2 (∥ b)", "relative_intensity": 21, "raman_active": true, "kinetic_energy": "Si 91%", "motion": "stretches Si–Te"}, {"frequency_cm-1": 333, "symmetry": "A1 (∥ c)", "relative_intensity": 4, "raman_active": true, "kinetic_energy": "Si 88%", "motion": "stretches Si–Te"}, {"frequency_cm-1": 336, "symmetry": "B2 (∥ b)", "relative_intensity": 65, "raman_active": true, "kinetic_energy": "Si 89%", "motion": "stretches Si–Te"}, {"frequency_cm-1": 366, "symmetry": "B1 (∥ a)", "relative_intensity": 94, "raman_active": true, "kinetic_energy": "Si 87%", "motion": "stretches Si–Te"}, {"frequency_cm-1": 371, "symmetry": "A2", "relative_intensity": null, "raman_active": true, "kinetic_energy": "Si 88%", "motion": "stretches Si–Te"}]}, "structure": {"cell": {"a": 13.09, "b": 7.636, "c": 7.179}, "sites": [["Ag", "8b", 0.159, 0.1581, 0], ["Si", "4a", 0, 0.3399, 0.472], ["Te", "4a", 0, 0.3473, 0.8393], ["Te", "8b", 0.1593, 0.186, 0.3817]], "relaxed_in": "r²SCAN+rVV10", "starting_structure": "a calculated one from the Alexandria database"}, "ground_state": {"method": "r²SCAN+rVV10", "program": "dft", "energy_above_hull_meV_per_atom": 22, "magnetic_order": "none"}, "notes_on_the_results": {"notes": ["The second strongest line, at 366 cm⁻¹, is 94% as strong as the strongest, so a small error could make them change places.", "The Born charges, as means over directions and each element's atoms, are 1.06 for Ag, 2.60 for Si and −1.58 for Te. A line's dipole needn't follow from the mean Born charges, since their principal values run from −3.01 to −0.70 for Te.", "The remaining notes are on the crystal's structure and ground state.", "Another structure of this formula, one built by analogy with a form of Ag₂SiS₃, in space group P2_1/c, lies 7 meV per atom below the crystal."]}, "run_times": {"this_property": ["r²SCAN+rVV10 finite-difference Γ-point phonons with their ground state (12 atoms, 72 k-points): 3.5 min on 16 vCPUs (AMD EPYC).", "r²SCAN DFPT permittivity and Born charges with their ground state (12 atoms, 72 k-points, further k-points of its own for the field's response): 2.0 min on 16 vCPUs (AMD EPYC).", "Together these used 88 vCPU-minutes."]}}